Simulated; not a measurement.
{"formula": "PtTe2Br", "space_group": "C2/m", "property": "orbital make-up of the electronic states", "method": {"name": "r²SCAN+rVV10, with Löwdin's projections of the states", "program": "our DFT code", "known_error": "In our tests on 61 crystals, our DFT code and VASP agreed within 0.05 eV on a centre and 1 point on a share nine times in ten, but another choice of orbitals often changes a share by 10 to 60% of itself, and typically moves a centre by 0.1 eV, or by 0.3 for an early metal's d and 0.7 for a metal's p."}, "notes": ["Our DFT code projects the states on free atoms' orbitals, made orthogonal by Löwdin's method, and our own script averages over energy, so counts and shares are approximate.", "A shell's centre is the mean energy of the middle 80% of its filled states, over all its element's atoms, and its marks are the means around their 10% and 90% points. Its count includes its share of the bonds, so a formally empty shell has one too.", "Energies are from the Fermi level, and states are counted down to −12 eV, or −17 for Te 5s, Te 5p and Br 4p. A shell may have gaps between its marks, so its centre is a mean and needn't be a level. Weight in a distant band can pull a mark far out, and the centre too.", "Densities of states are of both spins, and are converged to about 5%, except beside narrow peaks and in dips. Those at the Fermi level are averaged over about 0.1 eV, so beside a steep edge they take in its tail.", "The rest of the states lies in shells that aren't named, such as most elements' outer s, or in no orbital, as between the atoms. Most metals' empty p shells aren't projected on, so their neighbours' counts and shares take in part of that weight.", "These states are calculated without spin–orbit coupling, which would split Br 4p, Pt 5d and Te 5p."], "structure": {"cell": {"a": 7.003, "b": 4.044, "c": 7.723, "beta": 107.35}, "sites": [["Pt", "2a", 0, 0, 0], ["Te", "4i", 0.2746, 0, 0.8208], ["Br", "2d", 0, 0.5, 0.5]], "relaxed_in": "r²SCAN+rVV10", "starting_structure": "a calculated one from the Open Quantum Materials Database"}, "values": {"filled_shells": {"Pt 5d": {"electrons_per_atom": 8.9, "centre_eV": -3.79, "lower_mark_eV": -5.6, "upper_mark_eV": -2.0}, "Te 5s": {"electrons_per_atom": 1.9, "centre_eV": -11.38, "lower_mark_eV": -12.8, "upper_mark_eV": -5.6}, "Te 5p": {"electrons_per_atom": 3.8, "centre_eV": -3.43, "lower_mark_eV": null, "upper_mark_eV": -0.5}, "Br 4p": {"electrons_per_atom": 5.4, "centre_eV": -2.17, "lower_mark_eV": -4.2, "upper_mark_eV": -0.8}}, "states_at_the_fermi_level_per_eV_per_atom": 0.4, "mean_states_per_eV_per_atom_in_ranges_from_the_fermi_level": {"−1.5 to 0 eV": 0.69, "−0.3 to 0 eV": 0.56, "0 to 0.3 eV": 0.32, "0 to 1.5 eV": 0.17}, "shares_at_the_fermi_level_percent": {"Te 5p": 62, "Br 4p": 23, "Pt 5d": 9, "Te 5s": 2, "the rest": 4}, "states_at_the_fermi_level_per_eV_per_atom_of_its_element": {"Pt 5d": 0.14, "Te 5s": 0.014, "Te 5p": 0.5, "Br 4p": 0.37}}, "ground_state": {"method": "r²SCAN+rVV10", "program": "our DFT code", "energy_above_hull_meV_per_atom": 10, "magnetic_order": "none"}, "notes_on_the_results": {"notes": ["Part of Te 5p lies far down, among the s bands, which pull its lower mark down to −6.0 eV, so that isn't given as a value.", "Within 1.5 eV of the Fermi level the density of states, per eV and atom and averaged over about 0.1 eV, is highest (0.95) at the lower end of that range. Within 1.5 eV of the Fermi level it is lowest (0.041) at +1.25 eV.", "The remaining notes are on the crystal's structure and ground state.", "The crystal's structure is within 0.1 Å of space group R-3m."]}, "run_times": {"this_property": ["Our DFT code, r²SCAN+rVV10 single point with density of states (4 atoms, 500 k-points, 3,249-point k-mesh for the density of states): 12 s on 16 vCPUs (AMD EPYC)."]}}